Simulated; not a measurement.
{"material": "amorphous Si₇₇N₁₈C₅ at 2.630 g/cm³", "nominal_atomic_percent": {"C": 5.0, "N": 18.0, "Si": 77.0}, "how_its_cells_were_made": "Learned potentials (NEPs) cooled 6 melts of about 100 atoms (starting temperature 2700 to 3300 K) at 6 to 7.3 K/ps, at the stated density. Of several coolings of each, the amorphous one of lowest energy was annealed by the learned potential PET-MAD. The amorphous ones were 6 from NEP89. VASP, in r²SCAN+rVV10 without spin, then relaxed each glass's atoms at 0 K. Springs hindered gas molecules from forming while it was hot. The density is an input. So fast a quench leaves far more dangling bonds than a real film has, and the composition may really crystallise or unmix.", "cell": "Number 2 of 6. One cell's values scatter about the glass's.", "atoms_in_the_cell": {"C": 5, "N": 18, "Si": 77}, "structure": {"method": "A learned potential's quench, last relaxed in r²SCAN+rVV10 by our DFT code.", "cubic_cell_side_angstrom": 11.604, "positions_angstrom": {"C": [[4.39, 0.48, 3.39], [4.44, 1.33, 4.73], [4.07, 4.48, 3.96], [2.12, 9.66, 4.25], [11.0, 9.92, 3.7]], "N": [[2.69, 3.0, 6.19], [2.7, 0.29, 7.18], [10.96, 5.02, 4.0], [0.84, 7.18, 2.97], [1.71, 5.63, 5.31], [11.13, 7.48, 5.43], [1.58, 3.34, 3.63], [9.1, 0.63, 2.6], [1.23, 9.71, 1.34], [2.88, 5.68, 1.44], [10.96, 0.41, 0.58], [9.49, 2.94, 0.89], [0.21, 4.68, 1.44], [11.18, 2.25, 2.8], [1.37, 0.84, 4.77], [3.63, 2.81, 1.3], [1.78, 0.83, 2.02], [0.64, 7.27, 0.31]], "Si": [[8.3, 7.17, 4.2], [1.87, 8.54, 0.14], [1.67, 9.46, 9.54], [5.25, 4.86, 10.19], [7.36, 3.85, 9.92], [2.41, 6.39, 9.7], [9.47, 1.97, 7.19], [0.7, 10.81, 4.91], [5.69, 0.57, 6.09], [11.42, 3.45, 9.79], [0.34, 8.29, 6.77], [5.65, 7.11, 10.94], [4.7, 8.1, 2.7], [6.79, 4.2, 6.07], [3.98, 11.19, 11.5], [10.88, 9.27, 9.72], [5.16, 3.16, 4.7], [7.38, 10.45, 11.4], [10.16, 1.54, 1.64], [8.78, 9.43, 8.58], [0.99, 11.41, 0.87], [10.57, 4.2, 0.28], [0.08, 3.88, 2.95], [7.23, 10.05, 3.81], [0.41, 6.97, 8.61], [7.61, 1.94, 8.64], [7.1, 8.09, 2.41], [5.57, 9.92, 5.61], [6.34, 4.39, 1.76], [4.62, 6.3, 4.33], [8.84, 9.18, 1.11], [10.63, 5.1, 8.28], [5.13, 9.49, 8.09], [7.5, 3.63, 3.72], [2.43, 8.77, 5.89], [7.19, 6.34, 0.92], [4.06, 5.65, 8.14], [0.9, 8.99, 2.93], [7.38, 7.58, 9.13], [7.94, 1.32, 3.71], [8.11, 0.58, 5.89], [3.69, 7.15, 0.76], [2.07, 4.07, 9.84], [5.67, 7.28, 7.63], [3.34, 3.27, 7.83], [1.11, 1.7, 3.32], [9.16, 10.13, 6.42], [10.6, 7.86, 11.58], [3.49, 1.08, 1.79], [2.76, 1.29, 5.73], [3.92, 10.15, 3.83], [5.04, 1.32, 10.43], [0.38, 6.36, 4.45], [2.01, 1.31, 8.49], [5.41, 9.5, 10.55], [8.65, 5.69, 9.35], [3.83, 3.17, 11.16], [9.29, 5.06, 4.47], [11.27, 1.28, 8.63], [1.15, 6.15, 1.53], [8.37, 11.5, 9.65], [6.68, 0.95, 0.53], [10.55, 11.57, 10.5], [10.0, 8.67, 4.81], [3.06, 6.55, 6.05], [9.42, 10.55, 2.86], [5.33, 1.75, 8.1], [6.14, 0.25, 2.72], [2.97, 10.19, 7.61], [9.25, 6.04, 11.53], [2.45, 4.12, 4.85], [11.38, 10.56, 7.06], [7.78, 2.99, 0.44], [9.21, 4.18, 6.62], [2.01, 11.57, 10.41], [3.92, 4.36, 2.09], [6.54, 6.53, 5.61]]}}, "density": {"method": "It's an input.", "g_per_cm3": 2.63}, "pressure": {"method": "The static pressure at that density, in r²SCAN+rVV10 by our DFT code.", "known_error": "It was within 1.5 GPa of VASP's in 19 films. It depends on the quench, and isn't a prediction of a deposited film's stress.", "gpa": 0.2}, "thermal_conductivity": {"method": "Calculated by the harmonic theory of Allen and Feldman, in r²SCAN+rVV10 without spin, by our plane-wave PAW DFT code. That relaxed the cell's atoms again at its volume, to 0.003 eV/Å, and found its force constants by perturbation theory, at 500 eV and the k-point (¼, ¼, ¼). They were interpolated to 4×4×4 wavevectors. The long-ranged forces of the Born charges are left out in this cell, where the filled and empty levels at that k-point, which may be a defect's, lie within 0.5 eV, and the levels there are smeared by 0.05 eV. A mode's diffusivity sums its couplings to the others by the heat flux, and we gave that sum's delta function a Gaussian's standard deviation of 1.3 meV, which is four spacings of the lower half of the modes. The modes have Bose–Einstein statistics, and the structure is frozen at every temperature. Anharmonicity, the long free paths of sound waves, any electrons' heat and a film's interfaces are left out.", "known_error": "It failed its check, and can read far too low. For 17 films of silicon nitride, silicon and carbon at room temperature, it gave a median 0.7 of the measured value, and 0.4 to 1.0 for eight in ten. It told them apart no better than one constant does. Hydrogenated silicon came out at a third of the measured value, and a bulk diamond-like carbon at under a tenth. Three carbon films read 0.8 to 1.5 at room temperature, and 0.4 to 0.9 at 100 K.", "cautions": ["Some of these results are doubtful; see the notes after them."], "at_300_k_w_per_m_k": 0.81, "along_x_y_and_z_at_300_k_w_per_m_k": [0.79, 0.933, 0.707], "by_temperature_w_per_m_k": {"100 K": 0.432, "150 K": 0.601, "200 K": 0.705, "250 K": 0.769, "300 K": 0.81, "400 K": 0.857, "500 K": 0.882, "600 K": 0.895}, "notes_on_the_results": {"cautions": ["In this cell, halving or doubling the Gaussian changes the value at 100 K by 13%."]}}, "run_times": ["r²SCAN+rVV10 relaxation, perturbation theory and Allen–Feldman sums in our DFT code (100 atoms): 522 s on 16 vCPUs (AMD EPYC)."]}